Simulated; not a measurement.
{"series": "TiF3* → TiF2* + F* on C54-TiSi₂(111)", "what_changes": "the layer that covers the face", "about": "These values are gathered from the members' own records, and the series may have further members that aren't given here. A pair of members is compared in the methods that have both. The methods disagree on it if two put it in opposite orders, each by more than any stated margin, and it's otherwise too close to tell if one is within that margin. Signs are counted likewise. A percentage is null where the mean size is within the margin. Agreement between methods doesn't show that they're right.", "quantities": [{"quantity": "the top above the reactants, in eV", "methods_and_checks": ["Plane-wave PAW DFT. rev-vdW-DF2 made the structures and vibrations, from starts that learned potentials proposed, and r²SCAN+rVV10, optB88-vdW and RPBE are single points on those structures. optB88-vdW is close kin to rev-vdW-DF2, so their agreement shows little. RPBE has no dispersion, so it binds large fragments too weakly, to the slab and to each other. A star marks what is adsorbed. Energies are electronic, with no zero-point energy unless they say so. PET-MAD ran with D3 dispersion. A covered cell keeps its whole layer, and no barrier to getting through that is counted. Against 15 barriers of small molecules on Ru, Rh, Ir and NiAl, derived from measurements (three are those of functionals that match molecular beams, one of them RPBE), the mean absolute error was 0.41 eV (46% of the mean size) in rev-vdW-DF2, 0.50 (55%) in r²SCAN+rVV10, 0.35 (39%) in optB88-vdW and 0.16 (18%) in RPBE. On average rev-vdW-DF2 put the 7 from the gas 0.56 eV (77%) too low, the 5 splittings on the surface 0.29 eV (31%) too low and the 3 recombinations 0.28 eV (22%) too high. In rev-vdW-DF2, 29 differences between them of over 0.2 eV (0.87 on average) were 58% off, and 86% had the right sign. So rev-vdW-DF2 missed our pass mark (0.2 eV and 25%, with differences under 50% off and 85% right in sign). RPBE met it. Trends between faces are barely tested. No measured case had a halogen, a precursor or a large ligand, or was on Mo or a silicide. That check is of clean faces. Among spectators only two values were checked, water's binding among O on Ru and CO's barrier to burning among O on Rh (with 0.44 of a layer, against the measured 0.5), and the mean absolute error was 0.18 eV (20% of the mean size) in rev-vdW-DF2, 0.33 (37%) in r²SCAN+rVV10, 0.18 (21%) in optB88-vdW and 0.27 (30%) in RPBE. These are too few for a pass."], "members": [{"member": "none", "rev-vdW-DF2": 0.59, "r²SCAN+rVV10": 0.6, "optB88-vdW": 0.61, "RPBE": 0.61}, {"member": "Si*, 12 in the cell, or 8.8 a nm²", "rev-vdW-DF2": 0.55, "r²SCAN+rVV10": 0.49, "optB88-vdW": 0.59, "RPBE": 0.58}], "agreement": {"margin": 0.05, "all methods but RPBE": {"on_each_member's_sign": {"agree": 2, "disagree": 0}, "on_each_pair's_order": {"agree": 0, "disagree": 0, "too_close_to_tell": 1}}, "all methods": {"on_each_member's_sign": {"agree": 2, "disagree": 0}, "on_each_pair's_order": {"agree": 0, "disagree": 0, "too_close_to_tell": 1}}, "r²SCAN+rVV10 against rev-vdW-DF2": {"on_each_member's_sign": {"agree": 2, "disagree": 0}, "on_each_pair's_order": {"agree": 0, "disagree": 0, "too_close_to_tell": 1}, "mean_difference": -0.025, "mean_absolute_difference_as_percent_of_the_mean_size": 6.1, "mean_absolute_difference_in_changes_between_members_as_percent_of_their_mean_size": null}, "optB88-vdW against rev-vdW-DF2": {"on_each_member's_sign": {"agree": 2, "disagree": 0}, "on_each_pair's_order": {"agree": 0, "disagree": 0, "too_close_to_tell": 1}, "mean_difference": 0.03, "mean_absolute_difference_as_percent_of_the_mean_size": 5.3, "mean_absolute_difference_in_changes_between_members_as_percent_of_their_mean_size": null}, "RPBE against rev-vdW-DF2": {"on_each_member's_sign": {"agree": 2, "disagree": 0}, "on_each_pair's_order": {"agree": 0, "disagree": 0, "too_close_to_tell": 1}, "mean_difference": 0.025, "mean_absolute_difference_as_percent_of_the_mean_size": 4.4, "mean_absolute_difference_in_changes_between_members_as_percent_of_their_mean_size": null}}}]}